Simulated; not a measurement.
{"formula": "NaMoTeO6", "space_group": "P-31c", "property": "band gap", "method": {"name": "HSE06, without phonons or spin–orbit coupling", "program": "dft", "known_error": "In our one test on a magnet of a 4d or 5d metal HSE06's gap was about 2 eV wider than the measured one, and in 44 magnetic insulators of 3d metals it missed by 0.7 eV on average."}, "notes": ["Whether the gap is direct is judged in the zone of the magnetic cell, which is twice as large as the crystal's primitive cell and folds its bands.", "Spin–orbit coupling, which is left out, may change this gap.", "An atomic sphere holds only a third to three quarters of a 4d or 5d ion's spin.", "The remaining notes are on the crystal's structure and ground state.", "r²SCAN can choose the wrong magnetic order, or give one to a crystal that really has none."], "caution": "Some of these results are doubtful; see the notes after them.", "values": {"band_gap_eV": 1.74, "gap_type": "indirect", "least_direct_gap_eV": 1.83, "band_gap_with_spin_orbit_eV": null, "sizes_of_the_largest_moments_within_atomic_spheres_μB": {"Mo": 0.49}}, "structure": {"cell": {"a": 5.264, "c": 10.179}, "sites": [["Na", "2b", 0, 0, 0], ["Mo", "2c", "1/3", "2/3", 0.25], ["Te", "2d", "2/3", "1/3", 0.25], ["O", "12i", 0.0022, 0.3907, 0.6434]], "relaxed_in": "r²SCAN", "starting_structure": "a calculated one from the Alexandria database"}, "ground_state": {"method": "r²SCAN", "program": "dft", "energy_above_hull_meV_per_atom": 113, "band_gap_eV": 0.53, "band_gap_with_spin_orbit_eV": 0.51, "magnetic_order": "antiferromagnetic", "kind_of_order_is_decided_in_this_method": false}, "notes_on_the_results": {"notes": ["HSE06 can hold up moments and open a false gap in a compound of a 4d or 5d metal that is really a metal, as many ruthenates and molybdates are.", "HSE06 with spin–orbit coupling isn't set up here for magnets. The change that the coupling makes in r²SCAN would leave a gap of 1.73 eV, but what it does to this partly filled shell there needn't hold in HSE06.", "The remaining notes are on the crystal's structure and ground state.", "The magnetic order is undecided, since the states that were compared may fill their orbitals differently.", "In its magnetic order, a distortion shifts atoms by up to 0.02 Å, which is averaged out in the structure that is given."]}, "run_times": {"this_property": ["HSE06 single point with band energies (36 atoms, 16 k-points, bands at 4 k-points, spin-polarised): 54 s on 16 vCPUs (AMD EPYC)."]}}